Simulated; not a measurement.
{"formula": "Li2Pt(OH)6", "space_group": "P2_1/c", "property": "refractive index and optical absorption", "method": {"name": "r²SCAN by independent particles, moved to HSE06's gap, without excitons, local fields, phonons or spin–orbit coupling", "program": "dft", "known_error": "In our tests on 54 crystals with direct gaps over 1.2 eV, it missed the refractive index measured below the gap by 3% on average, while Abbe numbers were about a quarter too high, and absorption near the edge was often only half the measured."}, "notes": ["If p, d or f levels of Pt form a band edge, spin–orbit coupling mixes them, which can brighten a weak or forbidden transition, though not one that parity forbids, and can shrink the spread between polarisations.", "If this gap lies between the filled and the empty d levels of Pt, excitations within that shell can absorb light far below it.", "The onsets share the error of HSE06's gap. We have no test on such crystals, and in our tests on nine compounds of Pd, Pt or Ir without moments, none an oxide, fluoride or chloride, HSE06 missed the measured gap by 0.3 eV on average, either way.", "Coordinates of k are in the reciprocal axes of the conventional cell.", "The remaining notes are on the crystal's structure and ground state.", "In our tests on compounds of Rh, Ir, Pd, Pt or Au with oxygen or a halogen, the gap in r²SCAN was typically 30 to 50% narrower than HSE06's, which may itself be too wide."], "values": {"refractive_index_at_long_wavelengths": 1.78, "electronic_permittivity": 3.15, "refractive_index_at_589_nm": 1.81, "refractive_index_at_589_nm_by_polarisation": {"nearly perpendicular to the ab plane": 1.78, "along b": 1.81, "at 9° from a": 1.82}, "birefringence_at_long_wavelengths": 0.04, "birefringence_at_589_nm": 0.045, "abbe_number": 37, "onset_of_direct_absorption_at_1_per_μm_eV": 4.81, "onset_above_band_gap_eV": 0.25, "onset_of_direct_absorption_at_10_per_μm_eV": 6.17, "direct_absorption_at_589_nm_per_μm": 0, "efficiency_of_an_ideal_solar_cell_0.5_μm_thick_by_direct_absorption_percent": 0.0}, "structure": {"cell": {"a": 5.061, "b": 5.336, "c": 9.85, "beta": 113.94}, "sites": [["Li", "4e", 0.4419, 0.2392, 0.8449], ["Pt", "2a", 0, 0, 0], ["O", "4e", 0.0833, 0.2513, 0.3693], ["O", "4e", 0.2375, 0.736, 0.9534], ["O", "4e", 0.383, 0.0916, 0.1639], ["H", "4e", 0.0657, 0.7391, 0.7313], ["H", "4e", 0.1409, 0.5723, 0.9334], ["H", "4e", 0.492, 0.181, 0.1164]], "relaxed_in": "r²SCAN", "starting_structure": "a guess, made by putting other elements into another crystal's structure, and relaxing or resizing it with learned potentials"}, "ground_state": {"method": "r²SCAN", "program": "dft", "energy_above_hull_meV_per_atom": 0, "magnetic_order": "none"}, "notes_on_the_results": {"notes": ["Every transition is moved up by 1.47 eV, which makes the least direct gap 4.59 eV, as in HSE06. The band gap in HSE06 is 4.56 eV, and without phonons nothing is absorbed between the two.", "The transition across r²SCAN's least direct gap, at the zone-boundary point k = (0.5, 0.5, −0.5), is forbidden or nearly so: its Kane energy 2|p|²/m is under 0.01 eV. The first transition at that point whose mean Kane energy is 1 eV or more lies 2.05 eV higher.", "Some polarisation reaches 1 per μm at 4.72 eV, and at 4.85 eV all of them do, a spread of 0.13 eV. The first polarisation lies along b and the last at 23° from a, 90° apart.", "Up to 12 eV, the mean ε₂, smoothed by 0.1 eV, has peaks of 0.49 at 5.1 eV, 4.6 at 6.8 eV, 7.1 at 7.8 eV and 1.8 at 11.1 eV."]}, "run_times": {"this_property": ["HSE06 single point with band energies (30 atoms, 24 k-points, bands at 5 k-points): 25 s on 16 vCPUs (Intel Xeon).", "r²SCAN single point with independent-particle optics (30 atoms, 72 k-points, 36-point k-mesh for the optics, 141 bands, k·p interpolation between the k-points): 96 s on 4 vCPUs (Intel Xeon).", "r²SCAN single point with independent-particle optics (30 atoms, 72 k-points, 1 k-point for the optics, 51 empty bands): 9 s on 16 vCPUs (Intel Xeon).", "Together these used 15 vCPU-minutes."]}}